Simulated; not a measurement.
{"formula": "Ba3Au2Zn", "space_group": "Pnma", "property": "plasma frequency and Fermi velocity", "method": {"name": "r²SCAN", "program": "The DFT code and BoltzTraP2 26.3.1", "known_error": "In our tests on 28 metals, its plasma frequencies missed the measured ones by 13% in the median and were mostly too high, most of all in the magnets Fe and FeSn, at 1.7 and 2.6 times the measured."}, "notes": ["BoltzTraP2 interpolated the bands from 825 irreducible k-points. The sums over the Fermi surface are at 300 K, without spin–orbit coupling. The plasma frequency is Drude's, unscreened. All electrons are taken to have one mean free path λ, which isn't calculated. Correlations that make electrons heavier are left out."], "structure": {"cell": {"a": 13.182, "b": 4.56, "c": 13.851}, "sites": [["Ba", "4c", 0.0576, 0.25, 0.1214], ["Ba", "4c", 0.2071, 0.25, 0.8071], ["Ba", "4c", 0.3727, 0.25, 0.0567], ["Au", "4c", 0.3053, 0.25, 0.4801], ["Au", "4c", 0.4726, 0.25, 0.8142], ["Zn", "4c", 0.1158, 0.25, 0.3627]], "relaxed_in": "r²SCAN", "starting_structure": "a calculated one from the Alexandria database"}, "values": {"plasma_frequency_eV": 1.88, "rms_fermi_velocity_1e5_m_per_s": 2.72, "resistivity_times_mean_free_path_1e-16_ohm_m2": 41.8, "lowest_plasma_frequency_eV": 1.42, "highest_plasma_frequency_eV": 2.5, "resistivity_times_mean_free_path_along_best_axis_1e-16_ohm_m2": 27.4, "resistivity_times_mean_free_path_along_worst_axis_1e-16_ohm_m2": 59.5}, "ground_state": {"method": "r²SCAN", "program": "dft", "energy_above_hull_meV_per_atom": 16, "magnetic_order": "none"}, "notes_on_the_results": {"notes": ["The plasma frequency is 2.50 eV along b, 1.54 along a and 1.42 along c, with a root mean square of 1.88. On their own k-mesh, these sums have 0.64 states per eV and atom at the Fermi level.", "The resistivity times λ is 27.4 × 10⁻¹⁶ Ω m² along b, 54.1 along a and 59.5 along c, with a harmonic mean of 41.8."]}, "run_times": {"this_property": ["r²SCAN single point with band energies, 10 runs (24 atoms, 81 k-points): from 21 s (bands at 24 k-points) to 3.1 min (bands at 413 k-points) on 16 vCPUs, summing to 18 min.", "BoltzTraP2, band interpolation and Boltzmann transport, 5 runs (24 atoms): from 3 s (14 bands, 60 irreducible k-points) to 8 s (15 bands, 825 irreducible k-points) on 4 vCPUs (AMD EPYC), summing to 23 s.", "Together these used 4.8 vCPU-hours."]}}